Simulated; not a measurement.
{"formula": "SrZnOS", "space_group": "P6_3mc", "property": "spin–orbit splittings at the band edges", "method": {"name": "r²SCAN with spin–orbit coupling", "program": "dft", "known_error": "In our tests on 11 semiconductors with no atom heavier than tellurium, r²SCAN's split-off energies were typically 5% under the measured ones (in Carrier and Wei, arXiv:cond-mat/0403409), while its gaps are usually too narrow, and its spin splittings have had only one test against measurement (Sakano et al., arXiv:1205.3005)."}, "notes": ["The bands, and so the gap, were made self-consistent with spin–orbit coupling, with no atom moved.", "The remaining notes are on the crystal's structure and ground state.", "The gap in r²SCAN is typically 20 to 30% too narrow, by our tests."], "caution": "Some of these results are doubtful; see the notes after them.", "values": {"r²SCAN_gap_without_the_coupling_eV": 3.13, "r²SCAN_gap_with_the_coupling_eV": 3.12, "valence_top_at": "Γ", "conduction_bottom_at": "Γ", "valence_spin_splitting_meV": 0, "valence_spin_splitting_coefficient_α_eV_Å": 0.09, "conduction_spin_splitting_meV": 0, "conduction_spin_splitting_coefficient_α_eV_Å": "under 0.05"}, "structure": {"cell": {"a": 3.911, "c": 11.575}, "sites": [["Sr", "2b", "1/3", "2/3", 0], ["Zn", "2a", 0, 0, 0.2307], ["O", "2a", 0, 0, 0.0678], ["S", "2b", "1/3", "2/3", 0.3038]], "relaxed_in": "r²SCAN", "starting_structure": "a calculated one, made by putting other elements into a structure from the Materials Project or the Crystallography Open Database and relaxing it with the learned potential PET-OMat"}, "ground_state": {"method": "r²SCAN", "program": "dft", "energy_above_hull_meV_per_atom": 0, "magnetic_order": "none"}, "notes_on_the_results": {"notes": ["Without the coupling, the valence edge at Γ has three levels within 13 meV. With it, the second pair of levels there lies 5.3 meV lower than the first, and the third 54 meV lower. The closest fit to one threefold level has a split-off energy of 50 meV. That doesn't count as a value, since without the coupling another level lies only 258 meV beyond them, and may be among those pairs.", "Without the coupling, the conduction edge isn't a threefold level that lies clear of the other bands, so it gets no split-off energy.", "Spins at the valence edge: the band's two branches lie within 1 meV of each other. Near Γ they part by 2αk, with a linear coefficient α of 0.09 eV Å across [0 0 1] and next to nothing along it. The spins circle round the point at right angles to k, in Rashba's pattern. Their component along any one axis makes up at most 50% of their squared length, with each direction of k weighted by its splitting squared. By the same measure, Rashba's pattern makes up 100%.", "Spins at the conduction edge: the band's two branches lie within 1 meV of each other. Near Γ they have no splitting that is linear in k, or one with a coefficient under 0.05 eV Å."]}, "run_times": {"this_property": ["r²SCAN+SOC single point with band energies (8 atoms, 72 k-points, with a search for the band edges over many further k-points): 17 s on 16 vCPUs (AMD EPYC)."]}}